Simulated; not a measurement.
{"formula": "MgCN2", "space_group": "P6_3/mmc", "property": "point defect", "of": {"defect": "Sc on Mg's site"}, "method": {"name": "r²SCAN supercell at one k-point, searched from several starting structures in PBEsol, relaxed in VASP, given its energies by single points in our DFT code, corrected for its size, and set against HSE06's band edges", "program": "VASP 6.6.1 for the supercells' structures, with our DFT code for their energies, our DFT code for the band edges and the permittivity, and pydefect 0.10.1 for the correction", "known_error": "Twenty donors' levels were 0.15 eV from measured ones on average, but the seven deeper than 0.1 eV were 0.4 off and the worst 1.4; formation energies were 0.5 eV off for Schottky and Frenkel pairs, nearly all in halides, and a like calculation of neutral oxygen vacancies was 0.8 eV off. All those tests but the oxygen vacancies' had VASP's energies for the supercells, and not our DFT code's. The cells weren't relaxed again in our DFT code, which would usually change the energies only slightly. A capture's relaxation and emission peak are more sensitive to that."}, "notes": ["Charges from +1 to −1 were calculated, in a supercell of 72 atoms whose images lie 9.8 Å apart. There, at one mean-value k-point, away from Γ, VASP relaxed eleven defect structures with PBEsol, and then, with r²SCAN, the best at each charge that the defect held. A relaxation stops, often at its first step in the second functional, once it is predicted to gain under 4 meV more in the first or 8 meV in the second, and that gain is counted. One that runs out of steps may have up to 50 meV left. The size correction (after Kumagai and Oba) uses a static permittivity of 6.0 to 12.1 by axis.", "Where Sc has a partly filled d or f shell, its levels are less sure, since r²SCAN misplaces such a shell.", "The remaining notes are on the crystal's structure and ground state.", "The gap in r²SCAN is typically 20 to 30% too narrow, by our tests."], "caution": "Some of these results are doubtful; see the notes after them.", "values": {"host_band_gap_eV": 4.97, "stable_charges": [1, -1], "further_charges_may_be_stable": true, "transition_levels": [{"charges": "+1/-1", "above_valence_band_eV": 3.79, "below_conduction_band_eV": 1.18}], "formation_energy_with_fermi_level_at_valence_band_top_eV": {"+1": -1.07, "0": 2.76, "-1": 6.51}, "formation_energy_with_fermi_level_in_mid_gap_eV": 1.42, "growth_for_these_energies": {"favours_the_defect": "most", "chemical_potentials_from_elements_at_0_K_eV": {"Sc": -3.33, "Mg": -0.95}, "in_equilibrium_with": ["elemental C", "N₂ gas at 1000 K and 1 bar", "solid ScN from the Materials Project"]}, "capture_of_a_carrier": {"charge_before": -1, "captures": "hole", "zero_phonon_line_eV": 3.75, "relaxation_energy_eV": 1.69, "mean_phonon_energy_meV": 88, "huang_rhys_factor": 19.3, "classical_barrier_to_nonradiative_capture_eV": 0.62, "emission_peak_if_radiative_eV": 2.06, "emission_width_at_300_K_eV": 0.94}}, "structure": {"cell": {"a": 3.263, "c": 9.421}, "sites": [["Mg", "2a", 0, 0, 0], ["C", "2c", "1/3", "2/3", 0.25], ["N", "4f", "1/3", "2/3", 0.1202]], "relaxed_in": "r²SCAN", "starting_structure": "a calculated one from the Alexandria database"}, "ground_state": {"method": "r²SCAN", "program": "our DFT code", "energy_above_hull_meV_per_atom": 0, "magnetic_order": "none"}, "notes_on_the_results": {"notes": ["Aligned by the mean electrostatic potential, HSE06's valence-band top lies 0.53 eV below r²SCAN's, and its conduction-band bottom 0.26 eV above r²SCAN's, whose gap is 4.18 eV with the supercell's settings. Unless it is said below, a deep level stays put while those edges move, so its depth changes by that edge's shift.", "The formation energies and levels are from single points in our DFT code with r²SCAN, at the same k-point, on the structures that VASP relaxed: the perfect cell's and the defect's at charges of +1, 0 and −1. The elements' energies are our DFT code's too, as the chemical potentials are. The structures, the spins, the orbitals that decide which states count and the relaxation that follows a capture are VASP's. So are r²SCAN's own gap and band edges above, and the energy by which the perfect crystal traps a carrier, which therefore compares only roughly with the energies here.", "The level (+1/−1) takes more than one electron at once, but there the charge 0 lies 0.04 eV higher, so near that a negative U isn't shown.", "At a charge of +1, it has 6 N at 2.20 Å, where Mg had 6 N at 2.20 Å. At a charge of −1, it has 6 N at 2.13 to 2.44 Å and 2 C at 2.44 Å, where Mg had 6 N at 2.20 Å, and lies 0.4 Å off the site.", "At a charge of −1 the defect can capture a hole from the valence-band top, which frees 3.75 eV. The atoms then move, by 2.3 amu^½ Å in mass-weighted distance, and give 1.69 eV to phonons, so the emission peaks at 2.06 eV. Of that relaxation, 0.36 eV is the correction for the cell's size, mostly for the ions' polarisation beyond it. The motion and its forces are only those within the cell. By the forces that set off that motion, the phonons' mean energy is 88 meV, and so the Huang–Rhys factor is 19. That makes the band 0.91 eV wide at half its height in the cold, and 0.94 eV at 300 K. The two states' parabolas cross 0.62 eV up, which is the classical barrier to capture without light. Any error in HSE06's gap passes into these energies. This capture is at the level (0/−1), 3.75 eV above the valence-band top and 1.22 eV below the conduction-band bottom. That isn't among the levels above, since the state at a charge of 0 misses being stable by 0.04 eV where it comes nearest. In that state, with one unpaired electron and 69% of the atoms' spin on one Sc, it has 6 N at 2.21 to 2.34 Å, where Mg had 6 N at 2.20 Å, and lies 0.3 Å off the site. Stiff modes rule the phonons' mean energy, so the Huang–Rhys factor is a lower bound. The hole is taken from its band's edge, though by this method it first traps itself in this crystal, by perhaps 0.22 eV, which would lower the zero-phonon line by as much. In our tests in GaN, this method's emission peaks were 0.15 to 0.9 eV too low.", "N₂ is taken as no richer than at 1000 K and 1 bar, and all else is at 0 K. With the Fermi level less than 1.07 eV above the valence-band top its energy is below zero, so it would form until it had pushed the Fermi level back.", "Only the nearest neighbours are listed, so longer bonds may be left out. HSE06 often makes so wide a gap too narrow, by a few tenths of an eV or, in the widest, by over 2 eV, so levels may lie further from one edge or both than is given, and one just inside the true gap may be missed. The edges' error also passes into the formation energies of charged states, and of those with a shallow or localised carrier.", "Another form of this crystal is 1 meV per atom lower, so this one may be unstable to a distortion that this supercell can't hold."]}, "run_times": {"this_property": ["Our DFT code, r²SCAN single point (8 atoms, 147 k-points): 5 s on 4 vCPUs (AMD EPYC).", "Our DFT code, HSE06 single point (8 atoms, 72 k-points): 5 s on 16 vCPUs (Intel Xeon).", "Our DFT code, r²SCAN single point with band energies (8 atoms, 243 k-points, bands at 4 k-points): 3 s on 4 vCPUs (AMD EPYC).", "Our DFT code, r²SCAN DFPT Γ-point phonons, permittivity and Born charges with their ground state (8 atoms, 147 k-points, further k-points of its own for the field's response): 25 s on 4 vCPUs (AMD EPYC).", "pydefect, finite-size charge corrections, 11 runs: 2 to 5 s each on 4 vCPUs (AMD EPYC), summing to 33 s.", "Our DFT code, r²SCAN single point, 4 runs (72 atoms, 1 k-point): from 20 s to 52 s (spin-polarised) on 4 vCPUs (Intel Xeon), summing to 2.5 min.", "Its runs, timed or not, include those on the perfect crystal, and any on an element, but not those behind its hull of competing phases."]}}